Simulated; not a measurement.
{"formula": "AgCoRhF6", "space_group": "P312", "property": "infrared spectrum", "method": {"name": "r²SCAN+U (U = 2.3 eV on Co), from the harmonic vibrations at Γ and the Born charges, with those charges from Berry phases, and with the electronic permittivity in HSE06", "program": "dft", "known_error": "In our tests of r²SCAN on 200 measured infrared and Raman lines of 41 crystals, half of the frequencies were within 1.6% and nine in ten within 7%, soft ones worst, but no intensity was compared with a measurement; none of those tests was on a magnet."}, "notes": ["In our tests HSE06's electronic permittivity was 5% below the measured one in MnO, and 7 to 25% below PBEsol+U's in four oxides.", "By symmetry, the optical modes are 3A1, seen in Raman spectra alone; 5A2, seen in infrared spectra alone; and 8E, seen in both Raman and infrared spectra.", "Only a few kinds of bond are examined in naming a mode's motion, so it may also stretch others.", "The lines are at their harmonic, transverse frequencies. Stability away from Γ wasn't calculated. Intensities are areas, averaged over directions and for a mole of the formula as it's written. A relative one has the largest as 100, and is null where symmetry forbids the line. Brackets give the direction of the field that is absorbed. Only the main shares of the kinetic energy are given.", "The remaining notes are on the crystal's structure and ground state.", "In our tests on five chlorides and bromides, the gap in r²SCAN with a U was up to 1.5 eV too narrow. We have tested no fluoride, whose gap may be several eV too narrow.", "r²SCAN+U can choose the wrong magnetic order, or give one to a crystal that really has none."], "caution": "The crystal's structure or ground state is in some doubt; see the notes after the results.", "values": {"infrared_active_lines": 13, "strongest_line_cm-1": 482, "its_intensity_km_per_mol": 743, "total_intensity_km_per_mol": 1805, "highest_polar_longitudinal_frequency_cm-1": 557, "lines": [{"frequency_cm-1": 83, "symmetry": "A2 (∥ c)", "relative_intensity": 5, "raman_active": false, "kinetic_energy": "F 42%, Ag 40%"}, {"frequency_cm-1": 97, "symmetry": "E (⊥ c)", "relative_intensity": 6, "raman_active": true, "kinetic_energy": "Ag 70%"}, {"frequency_cm-1": 140, "symmetry": "A2 (∥ c)", "relative_intensity": 0, "raman_active": false, "kinetic_energy": "Co 62%, Ag 22%"}, {"frequency_cm-1": 150, "symmetry": "E (⊥ c)", "relative_intensity": 0, "raman_active": true, "kinetic_energy": "F 94%"}, {"frequency_cm-1": 199, "symmetry": "A2 (∥ c)", "relative_intensity": 1, "raman_active": false, "kinetic_energy": "F 66%, Rh 24%"}, {"frequency_cm-1": 199, "symmetry": "E (⊥ c)", "relative_intensity": 4, "raman_active": true, "kinetic_energy": "F 84%, Co 16%"}, {"frequency_cm-1": 219, "symmetry": "A1", "relative_intensity": null, "raman_active": true, "kinetic_energy": "F 100%"}, {"frequency_cm-1": 240, "symmetry": "E (⊥ c)", "relative_intensity": 9, "raman_active": true, "kinetic_energy": "F 40%, Co 34%, Rh 27%"}, {"frequency_cm-1": 291, "symmetry": "E (⊥ c)", "relative_intensity": 0, "raman_active": true, "kinetic_energy": "F 97%", "motion": "stretches Co–F"}, {"frequency_cm-1": 318, "symmetry": "A2 (∥ c)", "relative_intensity": 5, "raman_active": false, "kinetic_energy": "F 82%, Co 18%", "motion": "stretches Co–F"}, {"frequency_cm-1": 375, "symmetry": "E (⊥ c)", "relative_intensity": 55, "raman_active": true, "kinetic_energy": "F 74%, Co 25%", "motion": "stretches Co–F"}, {"frequency_cm-1": 407, "symmetry": "A1", "relative_intensity": null, "raman_active": true, "kinetic_energy": "F 100%", "motion": "stretches Co–F"}, {"frequency_cm-1": 472, "symmetry": "E (⊥ c)", "relative_intensity": 16, "raman_active": true, "kinetic_energy": "F 96%", "motion": "stretches Rh–F"}, {"frequency_cm-1": 482, "symmetry": "E (⊥ c)", "relative_intensity": 100, "raman_active": true, "kinetic_energy": "F 71%, Rh 29%", "motion": "stretches Rh–F"}, {"frequency_cm-1": 498, "symmetry": "A2 (∥ c)", "relative_intensity": 42, "raman_active": false, "kinetic_energy": "F 69%, Rh 30%", "motion": "stretches Rh–F"}, {"frequency_cm-1": 501, "symmetry": "A1", "relative_intensity": null, "raman_active": true, "kinetic_energy": "F 100%", "motion": "stretches Rh–F"}]}, "structure": {"cell": {"a": 5.348, "c": 5.122}, "sites": [["Ag", "1a", 0, 0, 0], ["Co", "1d", "1/3", "2/3", 0.5], ["Rh", "1f", "2/3", "1/3", 0.5], ["F", "6l", 0.3605, 0.0088, 0.7062]], "relaxed_in": "r²SCAN+U (U = 2.3 eV on Co)", "starting_structure": "a calculated one from the Alexandria database"}, "ground_state": {"method": "r²SCAN+U", "program": "dft", "energy_above_hull_meV_per_atom": 24, "magnetic_order": "ferromagnetic", "kind_of_order_is_decided_in_this_method": false}, "notes_on_the_results": {"notes": ["The Born charges, as means over directions and each element's atoms, are 1.40 for Ag, 2.20 for Co, 2.65 for Rh and −1.04 for F. A line's dipole needn't follow from the mean Born charges, since their principal values run from 1.50 to 2.55 for Co, from 1.98 to 2.99 for Rh and from −1.77 to −0.41 for F.", "The remaining notes are on the crystal's structure and ground state.", "The magnetic order is undecided, since the lowest states are too close to rank with confidence."]}, "run_times": {"this_property": ["r²SCAN+U finite-difference Γ-point phonons with their ground state (9 atoms, 150 k-points, spin-polarised): 1.7 min on 16 vCPUs (AMD EPYC).", "r²SCAN+U single point with Berry-phase polarisation (9 atoms, 6×6×6 k-mesh, spin-polarised): 21 s on 4 vCPUs (AMD EPYC).", "r²SCAN+U single point with Berry-phase polarisation, 9 runs (9 atoms, 6×6×6 k-mesh, spin-polarised): 11 to 24 s each on 16 vCPUs (AMD EPYC), summing to 2.7 min.", "HSE06 single point (9 atoms, 4×4×4 k-mesh, spin-polarised): 51 s on 16 vCPUs (AMD EPYC).", "HSE06 DFPT permittivity and Born charges with their ground state (9 atoms, 4×4×4 k-mesh, further k-points of its own for the field's response, spin-polarised): 1.9 min on 32 vCPUs (AMD EPYC).", "Together these used 2.4 vCPU-hours."]}}